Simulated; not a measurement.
{"formula": "HfNb2Sn", "space_group": "P4/mmm", "property": "Mössbauer parameters", "of": {"nucleus": "119Sn"}, "method": {"name": "r²SCAN", "program": "dft", "known_error": "In our tests its isomer shifts missed 27 measured ones by 0.12 mm/s on average, and its splittings were typically a quarter off, and too large for tin(II)."}, "notes": ["The parameters are for atoms at rest. Velocities are for the γ ray of 23.87 keV. The splitting has the sign of eQVzz, for the excited level's tabulated quadrupole moment Q of −132 mb (Stone, IAEA, INDC(NDS)-0833, 2021).", "The isomer shift is against CaSnO₃ or SnO₂, from the density at the nucleus by a straight line that is fitted to the measured shifts of 27 sites. How well it ranks similar crystals hasn't been tested.", "Spin–orbit coupling is left out, which can move the gradients at and beside Hf and Sn. In our tests it moved some heavy elements' by next to nothing, and Bi's in Bi₂Se₃ by over half."], "values": {"sites": {"Sn": {"isomer_shift_mm_per_s": 1.42, "quadrupole_splitting_mm_per_s": -0.26, "Vzz_1e21_V_per_m2": 3.1, "asymmetry": 0, "Vzz_axis": "along c"}}}, "structure": {"cell": {"a": 4.107, "c": 4.637}, "sites": [["Hf", "1a", 0, 0, 0], ["Nb", "2e", 0, 0.5, 0.5], ["Sn", "1c", 0.5, 0.5, 0]], "relaxed_in": "r²SCAN", "starting_structure": "a calculated one from the Alexandria database"}, "ground_state": {"method": "r²SCAN", "program": "dft", "energy_above_hull_meV_per_atom": 59, "magnetic_order": "none"}, "notes_on_the_results": {"notes": ["By Löwdin's projections, Sn's valence shell holds 1.19 s and 3.06 p electrons, of which the p orbital along the axis of Vzz holds 1.03 electrons, and the two across it 1.02 each on average. These counts move charge from anions to cations, so they compare only between sites with like neighbours, and to about 0.03 electron. In our tests an imbalance of under 0.2 electron followed the gradient poorly. In a few test crystals an s electron was worth about +3.6 mm/s of shift, and a p electron −0.4."]}, "run_times": {"this_property": ["r²SCAN single point with electric field gradients (4 atoms, 12,274 k-points): 9 s on 16 vCPUs (AMD EPYC).", "r²SCAN single point with electric field gradients (4 atoms, 4,704 k-points): 31 s on 4 vCPUs (Intel Xeon).", "r²SCAN single point (4 atoms, 2,560 k-points): 47 s on 4 vCPUs (Intel Xeon).", "Together these used 7.6 vCPU-minutes."]}}